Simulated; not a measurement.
{"reaction": "Ti(iBu)(OMe)3 → Ti(OMe)3 + iBu", "what": "Loss of iBu from isobutyltrimethoxotitanium as a radical, in the gas", "ligands": {"iBu": "isobutyl", "OMe": "methoxo"}, "about": "Each species is calculated as one uncharged molecule in vacuum, in its lowest form found, whatever its form in a real solid, liquid or vapour. Molecules are chosen to fill series, and some have never been made.", "series": ["Loss of iBu from M(iBu)(OMe)3 as a radical, in the gas", "Loss of X from Ti(OMe)3X as a radical, in the gas", "Loss of iBu from Ti(iBu)Z3 as a radical, in the gas"], "method": {"program": "The DFT code, in Gaussian basis sets, with all electrons and scalar relativity (X2C).", "structures": "Shapes, conformers and spins were searched with the learned potential OrbMol-v2. The lowest few of each spin were then relaxed in PBE0-D3(BJ), which also gave the harmonic vibrations. That used x2c-TZVPPall on C and H, and the energies' basis on other atoms.", "energies": "Single points on those structures, each with a search for lower electronic states, in x2c-TZVPPall (quadruple zeta from K on) with added diffuse functions, and with no counterpoise correction. Open shells are unrestricted, and so is a singlet where that lowers it. Each species has the spin that is lowest in ωB97M-V, which is the main method. ωB97M(2) is a double hybrid. Its second-order term can fail badly for a partly filled d shell, above all in the first row.", "CCSD(T)": "On restricted Hartree–Fock orbitals, in x2c-TZVPPall, plus MP2's change on going to x2c-QZVPPall with added diffuse functions. Hf to Hg instead have cc-pwCVTZ-PP and cc-pwCVQZ-PP, with core potentials. The valence is correlated, with any shells just under it, and the rest is frozen. It isn't extrapolated to a complete basis.", "thermal_terms": "An ideal gas at 1 bar, of rigid rotors with PBE0-D3(BJ)'s unscaled harmonic vibrations. The entropy of modes under about 100 cm⁻¹ is damped by Grimme's formula. Only one conformer counts, so entropies and free energies of floppy molecules are rough. All the methods share these terms, and the spin–orbit shift.", "charges_and_bond_orders": "Intrinsic charges and spin populations come from the DFT code's own form of intrinsic atomic orbitals, and bond orders are Wiberg–Mayer indices in similar orbitals.", "spin_orbit_coupling": "Only degenerate radicals' first-order lowering is counted, from their PBE0 orbitals, or for a free atom from the DFT code's built-in PBE atom."}, "check_against_measurements": "On 30 measured transition metals' bond enthalpies (nearly all to F, Cl or methyl, and none of them to Zr or Hf), ωB97M-V is off by a mean of 18 kJ/mol (4.8%), and passes the marks that were set beforehand. Its changes between like molecules are 23% off, and 47 of the 49 clear ones have the right sign. The other methods' mean errors are PBE0-D3(BJ) 3.7%, r²SCAN-D4 6.2%, ωB97M(2) 5.3%, CCSD(T) 3.8% on 25. CCSD(T)'s leaves out 1 case with a free Cu atom or opposed spins, withheld by a rule made after this check showed that such values can be far off.", "check_of_the_search": "Of 139 random reactions that were searched again, with 2.5 times the effort and other random starts, 0 of 263 species and 2 of 32 saddles came out over 4 kJ/mol lower. The largest fall in a barrier was 41 kJ/mol (13%). The reaction enthalpies moved by a mean of 0.1 kJ/mol (0.04%). That leaves out 1 whose repeat hadn't ended.", "products_less_reactants": {"enthalpy_at_298_K_kJ_per_mol": {"ωB97M-V": 218.0, "PBE0-D3(BJ)": 217.4, "r²SCAN-D4": 225.5, "ωB97M(2)": 230.8, "CCSD(T)": 236.9}, "agreement": "The 5 values agree on its sign. They span 19 kJ/mol, or 9% of ωB97M-V's.", "its_parts_kJ_per_mol": {"ωB97M-V electronic energy": 228.1, "spin–orbit shift": 0.0, "PBE0-D3(BJ) zero-point energy": -12.9, "heating to 298 K": 2.8}, "PBE0-D3(BJ)_entropy_at_298_K_J_per_mol_K": 209, "ωB97M-V_Gibbs_energy_at_1_bar_kJ_per_mol": {"298 K": 156, "500 K": 111, "700 K": 67}, "D3(BJ)_dispersion's_part_of_PBE0's_value_kJ_per_mol": 21.3}, "the_broken_bond_in_PBE0-D3(BJ)": {"ligand": "iBu", "distances_Å": {"Ti–C": 2.091}, "bond_order": 0.84, "relaxed_force_constant_N_per_m": 181, "ligand's_intrinsic_charge_e": -0.35, "ligand's_Bader_charge_e": -0.45, "electronic_energy_to_part_the_unrelaxed_fragments_kJ_per_mol": 287, "their_relaxation_afterwards_kJ_per_mol": {"the rest": -25, "the ligand": -34}}, "ceilings_on_the_rate": {"method": "A rough ceiling, as no path was searched: the equilibrium constant, times the rate at which the two products would rejoin if every collision of hard spheres 5 Å across did so, and at most kT/h. A barrier to rejoining, a change of spin or the need to line up makes the real rate lower, perhaps by powers of ten. It's the forward rate alone, in the high-pressure limit, so a small molecule at a reactor's pressure can be far slower, and a surface far faster. The rates aren't checked against measurements, and an error of 10 kJ/mol changes one 8-fold at 300 °C. The methods share their entropies, whose error can be tenfold too, and isn't in the spread.", "200 °C": {"log10_of_the_rate_per_s": {"ωB97M-V": -3.2, "PBE0-D3(BJ)": -3.1, "r²SCAN-D4": -4.0, "ωB97M(2)": -4.6, "CCSD(T)": -5.2}, "spread_across_methods_in_powers_of_ten": 2.1, "in_ωB97M-V": {"set_by": "the products' parting", "ΔH_kJ_per_mol": 217, "log10_of_the_prefactor_of_exp(−ΔH/RT)_per_s": 20.8}}, "300 °C": {"log10_of_the_rate_per_s": {"ωB97M-V": 1.1, "PBE0-D3(BJ)": 1.1, "r²SCAN-D4": 0.4, "ωB97M(2)": -0.1, "CCSD(T)": -0.6}, "spread_across_methods_in_powers_of_ten": 1.8, "in_ωB97M-V": {"set_by": "the products' parting", "ΔH_kJ_per_mol": 216, "log10_of_the_prefactor_of_exp(−ΔH/RT)_per_s": 20.8}}, "400 °C": {"log10_of_the_rate_per_s": {"ωB97M-V": 4.0, "PBE0-D3(BJ)": 4.1, "r²SCAN-D4": 3.5, "ωB97M(2)": 3.0, "CCSD(T)": 2.6}, "spread_across_methods_in_powers_of_ten": 1.5, "in_ωB97M-V": {"set_by": "the products' parting", "ΔH_kJ_per_mol": 215, "log10_of_the_prefactor_of_exp(−ΔH/RT)_per_s": 20.7}}}, "species": [{"species": "Ti(iBu)(OMe)3", "name": "isobutyltrimethoxotitanium", "formula": "C7H18O3Ti", "spin": "singlet", "starts_relaxed": {"by the learned potential": 40, "by DFT, until clearly higher": 2}, "in_PBE0-D3(BJ)": {"bonds_to_the_centre": [{"ligand": "iBu", "count": 1, "distances_Å": {"Ti–C": 2.091}, "bond_order": 0.84, "relaxed_force_constant_N_per_m": 181, "ligand's_intrinsic_charge_e": -0.35}, {"ligand": "OMe", "count": 3, "distances_Å": {"Ti–O": 1.782}, "bond_order": 1.0, "relaxed_force_constant_N_per_m": 367, "ligand's_intrinsic_charge_e": -0.36}], "angles_degrees": {"C–Ti–O": [103, 106, 107], "O–Ti–O": [113, 114]}, "centre's_charge_e": {"intrinsic": 1.43, "Bader": 2.2}, "dipole_moment_D": 1.67, "highest_filled_level_eV": -6.69, "orbital_gap_eV": 6.15, "zero_point_energy_kJ_per_mol": 645.0, "entropy_at_298_K_J_per_mol_K": 573, "strongest_harmonic_infrared_bands_[cm⁻¹,km/mol]": [[649, 147], [1206, 1153], [1241, 206], [3008, 286], [3080, 188]], "atoms_Å": "Ti 0.000 0.000 0.000; C -2.880 0.912 2.117; C -1.655 1.807 1.989; C -1.852 2.829 0.877; C -0.379 0.994 1.800; H -3.778 1.502 2.317; H -3.042 0.349 1.195; H -2.760 0.194 2.932; H -1.563 2.366 2.931; H -2.046 2.331 -0.078; H -2.703 3.482 1.088; H -0.966 3.455 0.751; H -0.291 0.224 2.578; H 0.506 1.639 1.899; C 2.727 -1.430 0.246; O 1.407 -1.022 0.388; H 3.249 -1.353 1.205; H 2.770 -2.472 -0.085; H 3.257 -0.812 -0.486; C -2.255 -2.060 -0.540; O -1.465 -0.927 -0.400; H -2.651 -2.126 -1.558; H -3.100 -2.016 0.154; H -1.684 -2.970 -0.329; C 0.111 2.061 -2.303; O 0.366 1.275 -1.187; H 1.035 2.232 -2.863; H -0.614 1.581 -2.968; H -0.291 3.032 -1.998"}}, {"species": "Ti(OMe)3", "name": "trimethoxotitanium", "formula": "C3H9O3Ti", "spin": "doublet", "⟨S²⟩_in_ωB97M-V": 0.752, "starts_relaxed": {"by the learned potential": 32, "by DFT, until clearly higher": 1}, "in_PBE0-D3(BJ)": {"bonds_to_the_centre": [{"ligand": "OMe", "count": 3, "distances_Å": {"Ti–O": 1.791}, "bond_order": 0.95, "relaxed_force_constant_N_per_m": 405, "ligand's_intrinsic_charge_e": -0.42}], "angles_degrees": {"O–Ti–O": [120]}, "centre's_charge_e": {"intrinsic": 1.25, "Bader": 1.92}, "centre's_intrinsic_spin_population": 1.07, "dipole_moment_D": 0.03, "highest_filled_level_eV": -5.28, "orbital_gap_eV": 4.35, "zero_point_energy_kJ_per_mol": 325.9, "entropy_at_298_K_J_per_mol_K": 468, "strongest_harmonic_infrared_bands_[cm⁻¹,km/mol]": [[206, 29], [620, 308], [1226, 1595], [3004, 346], [3072, 224]], "atoms_Å": "Ti 0.000 0.000 0.000; C -2.949 -1.004 0.613; O -1.660 -0.564 0.366; H -2.949 -1.786 1.380; H -3.402 -1.415 -0.295; H -3.578 -0.181 0.968; C 1.342 -0.716 -2.787; O 0.753 -0.405 -1.573; H 0.824 -1.552 -3.268; H 2.392 -0.996 -2.649; H 1.306 0.144 -3.464; C 1.593 1.722 2.140; O 0.903 0.973 1.202; H 1.479 2.792 1.937; H 2.661 1.483 2.119; H 1.217 1.525 3.150"}}, {"species": "iBu", "name": "isobutyl radical", "formula": "C4H9", "smiles": "[CH2]C(C)C", "spin": "doublet", "⟨S²⟩_in_ωB97M-V": 0.753}], "run_times": ["search over shapes, conformers and spins, with the learned potential OrbMol-v2, 3 runs (13 to 29 atoms): 25 to 449 s each on 4 vCPUs (AMD EPYC).", "PBE0-D3(BJ) relaxations and vibrations, in the DFT code (29 atoms): 449 s on 16 vCPUs (AMD EPYC).", "single points in four functionals, with PBE0's charges and bond orders, in the DFT code (29 atoms): 162 s on 16 vCPUs (AMD EPYC).", "PBE0-D3(BJ) relaxations and vibrations, in the DFT code (16 atoms): 177 s on 8 vCPUs (AMD EPYC).", "single points in four functionals, with PBE0's charges and bond orders, in the DFT code (16 atoms): 165 s on 8 vCPUs (AMD EPYC).", "PBE0-D3(BJ) relaxations and vibrations, in the DFT code (13 atoms): 43 s on 4 vCPUs (AMD EPYC).", "single points in four functionals, with PBE0's charges and bond orders, in the DFT code (13 atoms): 35 s on 4 vCPUs (AMD EPYC).", "CCSD(T) in a triple-zeta basis, and MP2 in a quadruple-zeta one, in the DFT code (29 atoms): 61 s on one H200.", "CCSD(T) in a triple-zeta basis, and MP2 in a quadruple-zeta one, in the DFT code, in which at least one calculation stopped for want of memory (16 atoms): 215 s on 16 vCPUs (AMD EPYC).", "CCSD(T) in a triple-zeta basis, and MP2 in a quadruple-zeta one, in the DFT code (16 atoms): 926 s on 32 vCPUs (AMD EPYC).", "CCSD(T) in a triple-zeta basis, and MP2 in a quadruple-zeta one, in the DFT code (13 atoms): 80 s on 8 vCPUs (AMD EPYC).", "PBE0-D3(BJ) single points of the two unrelaxed fragments, in the DFT code (16 atoms): 17 s on 8 vCPUs (AMD EPYC)."]}